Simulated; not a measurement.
{"formula": "Ti3Co4Sn", "space_group": "P4/mmm", "property": "magnetocrystalline anisotropy and orbital moments", "method": {"name": "r²SCAN with spin–orbit coupling, in the projected form, by second variation, summed by tetrahedra, without the spins' canting", "program": "dft", "known_error": "On 20 ferromagnetic metals in our tests, given their measured structures and orders, it had the measured easy direction for 16 and the anisotropy constant within a factor of two for 10, but another order can reverse its sign. r²SCAN has no unique form for spins that can tilt. On 60 random magnets with small cells, in the DFT code but with smearing, older PAW data and coarser k-meshes, the spin–orbit part in its multicollinear form, which we trust less, differed from the projected form's by a median of 21%, and had the other sign for 6."}, "notes": ["The anisotropy field is 2K/M, the magnetic hardness is √(K/μ₀M²), and the bound on the energy product is for a coercivity as large as that field.", "The anisotropy is for 0 K, and includes the dipolar energy. We haven't tested the orbital moments against measurements.", "An element's sites are numbered as they come in the structure.", "The remaining notes are on the crystal's structure and ground state.", "r²SCAN puts the magnetic metals Cr, Fe and Co too low in energy beside many of their compounds, so one that has been made can seem unstable, most of all where that element is among its competing phases.", "r²SCAN can give a metal moments that are too large, or that the real one lacks, and can choose the wrong order."], "values": {"anisotropy_constant_MJ_per_m3": 0.04, "anisotropy_energy_meV_per_magnetic_atom": 0.0069, "easy_axis": "c", "direction_is_clear_of_the_k_point_error": true, "anisotropy_field_T": 0.24, "magnetic_hardness_parameter": 0.53, "bound_on_the_energy_product_kJ_per_m3": 36, "spin_magnetisation_T": 0.42, "orbital_moments_μB": {"spins along c": {"Ti1": -0.013, "Ti2": -0.01, "Ti3": -0.011, "Co": 0.04}, "spins along a": {"Ti1": -0.012, "Ti2": -0.013, "Ti3": -0.009, "Co": 0.041}}}, "structure": {"cell": {"a": 4.252, "c": 6.058}, "sites": [["Ti", "1a", 0, 0, 0], ["Ti", "1b", 0, 0, 0.5], ["Ti", "1c", 0.5, 0.5, 0], ["Co", "4i", 0, 0.5, 0.2357], ["Sn", "1d", 0.5, 0.5, 0.5]], "relaxed_in": "r²SCAN", "starting_structure": "a calculated one from the Alexandria database"}, "ground_state": {"method": "r²SCAN", "program": "dft", "energy_above_hull_meV_per_atom": 16, "magnetic_order": "ferromagnetic"}, "notes_on_the_results": {"notes": ["Spin–orbit coupling is added to the collinear state by second variation. In r²SCAN the spin moments within atomic spheres are Ti1 −0.36, Ti2 −0.15, Ti3 −0.19, Co 1.35 μB. The magnetic atoms are taken to be those of Co.", "The easy axis is c. Spins at right angles to it, along a, cost 0.0069 meV per magnetic atom more, so K = 0.040 MJ/m³, to within about 0.008 from the k-points and how they are summed.", "In meV per magnetic atom, the energy along a less that along c is made of +0.0054 from spin–orbit coupling in second variation with smearing, +0.0009 from removing the smearing and +0.0006 from the dipolar fields between the atoms (without a sample's shape). Half the change in each element's spin–orbit energy is Ti +0.0004, Co +0.0123, Sn −0.0075. That splits what two elements cause together equally between them, and would add up to the first part if second order were exact.", "Orbital moments are means over a site's atoms, projected on orthogonalised (Löwdin) atomic orbitals, in second variation, and positive where parallel to the atom's spin.", "The dipolar part is summed over the spin density of the run without spin–orbit coupling. It leaves out each atom's field on itself, taking an atom to be all the points that lie nearest to it. With touching spheres as the atoms, it would be +0.0010 meV per magnetic atom, in place of +0.0006.", "In its projected form, r²SCAN sees the spin density only along the direction that is being tested, so a tilt of the spins away from that direction has no exchange field. Symmetry lets the spins cant when they lie along some of these directions. The projected form leaves out the energy of that canting, which can exceed the whole anisotropy, and reverse its sign.", "The finest k-mesh has 3,456 points. The directions' energies are summed on it by tetrahedra, which have no smearing but converge more slowly with the k-mesh. The density, the spin and orbital moments and the elements' shares have a Gaussian smearing of 0.1 eV. The PAW data and the cutoff, of 561 eV, are the defaults of the DFT code."]}, "run_times": {"this_property": ["r²SCAN single point (8 atoms, 432 k-points, spin-polarised): 22 s on 4 vCPUs (Intel Xeon).", "NumPy and SciPy, dipolar sum over the spin density: 4 s on 4 vCPUs (Intel Xeon).", "r²SCAN single point with force-theorem magnetic anisotropy, continued from the converged state (8 atoms, 432 k-points, 3,456-point k-mesh for the non-self-consistent bands, spin-polarised): 3.1 min on 4 vCPUs (Intel Xeon).", "Together these used 14 vCPU-minutes."]}}